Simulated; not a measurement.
{"material": "amorphous Y₀.₇Tb₀.₃O₁.₀₉N₀.₂₇ on 4H-SiC", "family": "amorphous insulators on GaN and silicon carbide", "design": {"channel": "4H-SiC", "host": "Y", "guest": "Tb", "share": 0.3, "nitrogen": 0.2}, "what": "one periodic stack of amorphous Y₀.₇Tb₀.₃O₁.₀₉N₀.₂₇ and 4H-SiC(0001), with two interfaces", "formula": "Tb12Y28C120H24N14O51Si120", "method": "Quenched from the melt with the learned potential PET-MAD, and partly relaxed in r²SCAN (our DFT code) with the channel's inner planes held. The barriers use this stack's line-up, HSE06 edges for the channel, and dielectric-dependent PBE0 edges for the vibrating glass. The channel is two mirrored halves, whose backs are capped with hydrogen and face each other across a gap.", "check_against_measurements": {"summary": "Barriers for holes were compared with 18 photoemission values from three groups, mostly of simple oxides on GaN. A change of insulator within one group's values was 0.63 eV off, against 1.03 eV for predicting no change, but among the metal oxides alone it was hardly better than predicting no change. Barriers for electrons failed the same check (1.6 eV off, no better than no change), and oxynitrides, the interface's own dipole and the other properties are unchecked.", "properties": {"barrier for holes": {"bar": "missed, with an error in a change of 0.63 eV, where 0.5 was allowed and predicting no change gives 1.03", "least_change_taken_as_resolved": "0.65 eV"}}, "failed": {"barrier for electrons": "an error in a change of 1.63 eV, against a bar of 0.50 and 1.60 for predicting no change"}}, "known_limit": "Against 12 measured cases on GaN and SiC, ten of this method's conduction edges were within about 0.8 eV, as often high as low. MgO's was about 3 eV too low, and that of an oxide of Al and Ti 1.5 eV too high. So a change in the barrier for electrons between insulators was no better than predicting none. Where our DFT code holds a lanthanide's 4f shell in the core, it uses pslibrary's PAW files with an added f projector. That projector was set by agreement with VASP, so a repeat in VASP isn't wholly independent.", "caveats": ["The learned potential treated Tb as Y. DFT has Tb with its 4f shell in the core, so the edges leave out any 4f levels.", "By our own rule, a cell is partly crystallised if its cations' strongest Bragg peak is over half a perfect crystal's. Glassy ones have 0.15 to 0.4 of it, and some lie between.", "The hybrid's gaps of these glasses can miss those of real films by about 2 eV either way. Silica's is 9.9 eV against a measured 8.9 (Afanas'ev and Stesmans, 2000), and MgO's barriers on GaN are 2.3 eV for holes and 0.1 for electrons, against a measured 1.2 and 2.8 (Supardan and colleagues, 2019)."], "quench_ps": 13.8, "partly_crystallised": false, "strongest_bragg_peak_of_the_cations": 0.282, "barriers_ev": {"electrons": 0.79, "holes": -0.089}, "r2scan_gap_at_one_k_point_ev": 0.439, "largest_force_left_ev_angstrom": 0.089, "structure_from_learned_potential": {"lattice_angstrom": [[9.228, 5.328, 0.0], [-9.228, 5.328, 0.0], [0.0, 0.0, 47.515]], "sites_fractional": [["Si", 0.9878, 0.4921, 0.5772], ["Si", 0.167, 0.8403, 0.578], ["Si", 0.9986, 0.0058, 0.5777], ["Si", 0.1646, 0.3374, 0.5767], ["Si", 0.3376, 0.6685, 0.5805], ["Si", 0.3292, 0.174, 0.5766], ["Si", 0.5041, 0.5015, 0.5772], ["Si", 0.6711, 0.8356, 0.579], ["Si", 0.5002, 0.0095, 0.5801], ["Si", 0.6614, 0.332, 0.5727], ["Si", 0.8308, 0.6699, 0.5724], ["Si", 0.8287, 0.1651, 0.5784], ["C", 0.1633, 0.6663, 0.5666], ["C", 0.332, 0.0046, 0.5644], ["C", 0.163, 0.1697, 0.563], ["C", 0.3356, 0.5031, 0.5643], ["C", 0.5008, 0.8383, 0.566], ["C", 0.4974, 0.3344, 0.5624], ["C", 0.6652, 0.6685, 0.5626], ["C", 0.8328, 0.0015, 0.5636], ["C", 0.665, 0.1675, 0.563], ["C", 0.8292, 0.5015, 0.5627], ["C", 0.0, 0.8374, 0.5641], ["C", 0.9961, 0.3331, 0.5634], ["Si", 0.167, 0.6665, 0.5252], ["Si", 0.3335, 0.0005, 0.5245], ["Si", 0.1655, 0.1672, 0.5238], ["Si", 0.3339, 0.5012, 0.5245], ["Si", 0.5, 0.8345, 0.5254], ["Si", 0.4992, 0.3331, 0.5231], ["Si", 0.6659, 0.6672, 0.5232], ["Si", 0.8332, 0.0005, 0.5243], ["Si", 0.666, 0.1657, 0.5236], ["Si", 0.8328, 0.4999, 0.5227], ["Si", 0.0004, 0.8346, 0.5236], ["Si", 0.9994, 0.3329, 0.524], ["C", 0.1667, 0.5, 0.5106], ["C", 0.3333, 0.8333, 0.5106], ["C", 0.1667, 1.0, 0.5106], ["C", 0.3333, 0.3333, 0.5106], ["C", 0.5, 0.6667, 0.5106], ["C", 0.5, 0.1667, 0.5106], ["C", 0.6667, 0.5, 0.5106], ["C", 0.8333, 0.8333, 0.5106], ["C", 0.6667, 1.0, 0.5106], ["C", 0.8333, 0.3333, 0.5106], ["C", 0.0, 0.6667, 0.5106], ["C", 0.0, 0.1667, 0.5106], ["Si", 0.1667, 0.5, 0.4708], ["Si", 0.3333, 0.8333, 0.4708], ["Si", 0.1667, 1.0, 0.4708], ["Si", 0.3333, 0.3333, 0.4708], ["Si", 0.5, 0.6667, 0.4708], ["Si", 0.5, 0.1667, 0.4708], ["Si", 0.6667, 0.5, 0.4708], ["Si", 0.8333, 0.8333, 0.4708], ["Si", 0.6667, 1.0, 0.4708], ["Si", 0.8333, 0.3333, 0.4708], ["Si", 0.0, 0.6667, 0.4708], ["Si", 0.0, 0.1667, 0.4708], ["C", 0.1667, 0.6667, 0.4575], ["C", 0.3333, 0.0, 0.4575], ["C", 0.1667, 0.1667, 0.4575], ["C", 0.3333, 0.5, 0.4575], ["C", 0.5, 0.8333, 0.4575], ["C", 0.5, 0.3333, 0.4575], ["C", 0.6667, 0.6667, 0.4575], ["C", 0.8333, 0.0, 0.4575], ["C", 0.6667, 0.1667, 0.4575], ["C", 0.8333, 0.5, 0.4575], ["C", 0.0, 0.8333, 0.4575], ["C", 0.0, 0.3333, 0.4575], ["Si", 0.1667, 0.6667, 0.4178], ["Si", 0.3333, 0.0, 0.4178], ["Si", 0.1667, 0.1667, 0.4178], ["Si", 0.3333, 0.5, 0.4178], ["Si", 0.5, 0.8333, 0.4178], ["Si", 0.5, 0.3333, 0.4178], ["Si", 0.6667, 0.6667, 0.4178], ["Si", 0.8333, 0.0, 0.4178], ["Si", 0.6667, 0.1667, 0.4178], ["Si", 0.8333, 0.5, 0.4178], ["Si", 0.0, 0.8333, 0.4178], ["Si", 0.0, 0.3333, 0.4178], ["C", 1.0, 0.5, 0.4046], ["C", 0.1667, 0.8333, 0.4046], ["C", 0.0, 0.0, 0.4046], ["C", 0.1667, 0.3333, 0.4046], ["C", 0.3333, 0.6667, 0.4046], ["C", 0.3333, 0.1667, 0.4046], ["C", 0.5, 0.5, 0.4046], ["C", 0.6667, 0.8333, 0.4046], ["C", 0.5, 1.0, 0.4046], ["C", 0.6667, 0.3333, 0.4046], ["C", 0.8333, 0.6667, 0.4046], ["C", 0.8333, 0.1667, 0.4046], ["Si", 1.0, 0.5, 0.3648], ["Si", 0.1667, 0.8333, 0.3648], ["Si", 0.0, 0.0, 0.3648], ["Si", 0.1667, 0.3333, 0.3648], ["Si", 0.3333, 0.6667, 0.3648], ["Si", 0.3333, 0.1667, 0.3648], ["Si", 0.5, 0.5, 0.3648], ["Si", 0.6667, 0.8333, 0.3648], ["Si", 0.5, 1.0, 0.3648], ["Si", 0.6667, 0.3333, 0.3648], ["Si", 0.8333, 0.6667, 0.3648], ["Si", 0.8333, 0.1667, 0.3648], ["C", 0.1667, 0.6667, 0.3515], ["C", 0.3333, 0.0, 0.3515], ["C", 0.1667, 0.1667, 0.3515], ["C", 0.3333, 0.5, 0.3515], ["C", 0.5, 0.8333, 0.3515], ["C", 0.5, 0.3333, 0.3515], ["C", 0.6667, 0.6667, 0.3515], ["C", 0.8333, 0.0, 0.3515], ["C", 0.6667, 0.1667, 0.3515], ["C", 0.8333, 0.5, 0.3515], ["C", 0.0, 0.8333, 0.3515], ["C", 0.0, 0.3333, 0.3515], ["H", 0.1667, 0.6667, 0.329], ["H", 0.3333, 0.0, 0.329], ["H", 0.1667, 0.1667, 0.329], ["H", 0.3333, 0.5, 0.329], ["H", 0.5, 0.8333, 0.329], ["H", 0.5, 0.3333, 0.329], ["H", 0.6667, 0.6667, 0.329], ["H", 0.8333, 0.0, 0.329], ["H", 0.6667, 0.1667, 0.329], ["H", 0.8333, 0.5, 0.329], ["H", 0.0, 0.8333, 0.329], ["H", 0.0, 0.3333, 0.329], ["Si", 0.0017, 0.5011, 0.9984], ["Si", 0.1658, 0.8289, 0.0033], ["Si", 0.0043, 0.9954, 0.9988], ["Si", 0.171, 0.3377, 0.9972], ["Si", 0.3386, 0.6737, 0.9992], ["Si", 0.335, 0.1728, 0.9994], ["Si", 0.5012, 0.5006, 0.9977], ["Si", 0.6729, 0.8364, 0.9978], ["Si", 0.498, 0.001, 0.9985], ["Si", 0.6648, 0.3334, 0.9987], ["Si", 0.8334, 0.6648, 0.0083], ["Si", 0.8349, 0.1663, 0.9985], ["C", 0.1675, 0.6636, 0.014], ["C", 0.3335, 0.0026, 0.0132], ["C", 0.167, 0.1678, 0.0127], ["C", 0.3371, 0.5041, 0.0124], ["C", 0.5063, 0.8381, 0.0125], ["C", 0.5012, 0.3356, 0.0131], ["C", 0.6675, 0.668, 0.0128], ["C", 0.8375, 0.0001, 0.0125], ["C", 0.6667, 0.1669, 0.0122], ["C", 0.8344, 0.4984, 0.0135], ["C", 0.0003, 0.8309, 0.0152], ["C", 0.0009, 0.3346, 0.0121], ["Si", 0.167, 0.6657, 0.0531], ["Si", 0.3332, 0.0002, 0.0529], ["Si", 0.1666, 0.1675, 0.0522], ["Si", 0.3335, 0.5002, 0.052], ["Si", 0.5017, 0.8348, 0.0523], ["Si", 0.4993, 0.3332, 0.0525], ["Si", 0.6656, 0.6671, 0.0533], ["Si", 0.8342, 0.0007, 0.0522], ["Si", 0.6662, 0.1661, 0.0522], ["Si", 0.8336, 0.4986, 0.0536], ["Si", 0.0007, 0.8339, 0.0545], ["Si", 0.0007, 0.3335, 0.052], ["C", 0.1667, 0.5, 0.0661], ["C", 0.3333, 0.8333, 0.0661], ["C", 0.1667, 1.0, 0.0661], ["C", 0.3333, 0.3333, 0.0661], ["C", 0.5, 0.6667, 0.0661], ["C", 0.5, 0.1667, 0.0661], ["C", 0.6667, 0.5, 0.0661], ["C", 0.8333, 0.8333, 0.0661], ["C", 0.6667, 1.0, 0.0661], ["C", 0.8333, 0.3333, 0.0661], ["C", 0.0, 0.6667, 0.0661], ["C", 0.0, 0.1667, 0.0661], ["Si", 0.1667, 0.5, 0.106], ["Si", 0.3333, 0.8333, 0.106], ["Si", 0.1667, 1.0, 0.106], ["Si", 0.3333, 0.3333, 0.106], ["Si", 0.5, 0.6667, 0.106], ["Si", 0.5, 0.1667, 0.106], ["Si", 0.6667, 0.5, 0.106], ["Si", 0.8333, 0.8333, 0.106], ["Si", 0.6667, 1.0, 0.106], ["Si", 0.8333, 0.3333, 0.106], ["Si", 0.0, 0.6667, 0.106], ["Si", 0.0, 0.1667, 0.106], ["C", 0.1667, 0.6667, 0.1193], ["C", 0.3333, 0.0, 0.1193], ["C", 0.1667, 0.1667, 0.1193], ["C", 0.3333, 0.5, 0.1193], ["C", 0.5, 0.8333, 0.1193], ["C", 0.5, 0.3333, 0.1193], ["C", 0.6667, 0.6667, 0.1193], ["C", 0.8333, 0.0, 0.1193], ["C", 0.6667, 0.1667, 0.1193], ["C", 0.8333, 0.5, 0.1193], ["C", 0.0, 0.8333, 0.1193], ["C", 0.0, 0.3333, 0.1193], ["Si", 0.1667, 0.6667, 0.159], ["Si", 0.3333, 0.0, 0.159], ["Si", 0.1667, 0.1667, 0.159], ["Si", 0.3333, 0.5, 0.159], ["Si", 0.5, 0.8333, 0.159], ["Si", 0.5, 0.3333, 0.159], ["Si", 0.6667, 0.6667, 0.159], ["Si", 0.8333, 0.0, 0.159], ["Si", 0.6667, 0.1667, 0.159], ["Si", 0.8333, 0.5, 0.159], ["Si", 0.0, 0.8333, 0.159], ["Si", 0.0, 0.3333, 0.159], ["C", 1.0, 0.5, 0.1721], ["C", 0.1667, 0.8333, 0.1721], ["C", 0.0, 0.0, 0.1721], ["C", 0.1667, 0.3333, 0.1721], ["C", 0.3333, 0.6667, 0.1721], ["C", 0.3333, 0.1667, 0.1721], ["C", 0.5, 0.5, 0.1721], ["C", 0.6667, 0.8333, 0.1721], ["C", 0.5, 1.0, 0.1721], ["C", 0.6667, 0.3333, 0.1721], ["C", 0.8333, 0.6667, 0.1721], ["C", 0.8333, 0.1667, 0.1721], ["Si", 1.0, 0.5, 0.212], ["Si", 0.1667, 0.8333, 0.212], ["Si", 0.0, 0.0, 0.212], ["Si", 0.1667, 0.3333, 0.212], ["Si", 0.3333, 0.6667, 0.212], ["Si", 0.3333, 0.1667, 0.212], ["Si", 0.5, 0.5, 0.212], ["Si", 0.6667, 0.8333, 0.212], ["Si", 0.5, 1.0, 0.212], ["Si", 0.6667, 0.3333, 0.212], ["Si", 0.8333, 0.6667, 0.212], ["Si", 0.8333, 0.1667, 0.212], ["C", 0.1667, 0.6667, 0.2252], ["C", 0.3333, 0.0, 0.2252], ["C", 0.1667, 0.1667, 0.2252], ["C", 0.3333, 0.5, 0.2252], ["C", 0.5, 0.8333, 0.2252], ["C", 0.5, 0.3333, 0.2252], ["C", 0.6667, 0.6667, 0.2252], ["C", 0.8333, 0.0, 0.2252], ["C", 0.6667, 0.1667, 0.2252], ["C", 0.8333, 0.5, 0.2252], ["C", 0.0, 0.8333, 0.2252], ["C", 0.0, 0.3333, 0.2252], ["H", 0.1667, 0.6667, 0.2478], ["H", 0.3333, 0.0, 0.2478], ["H", 0.1667, 0.1667, 0.2478], ["H", 0.3333, 0.5, 0.2478], ["H", 0.5, 0.8333, 0.2478], ["H", 0.5, 0.3333, 0.2478], ["H", 0.6667, 0.6667, 0.2478], ["H", 0.8333, 0.0, 0.2478], ["H", 0.6667, 0.1667, 0.2478], ["H", 0.8333, 0.5, 0.2478], ["H", 0.0, 0.8333, 0.2478], ["H", 0.0, 0.3333, 0.2478], ["N", 0.3443, 0.5084, 0.9038], ["Y", 0.0095, 0.7064, 0.6969], ["N", 0.3671, 0.0753, 0.795], ["N", 0.0141, 0.9637, 0.9641], ["O", 0.3258, 0.1977, 0.61], ["N", 0.954, 0.9241, 0.7813], ["O", 0.3418, 0.5932, 0.7777], ["Tb", 0.3446, 0.4194, 0.7496], ["N", 0.504, 0.0344, 0.6158], ["N", 0.0435, 0.095, 0.8515], ["N", 0.5381, 0.9477, 0.6827], ["O", 0.0113, 0.8761, 0.7243], ["O", 0.1332, 0.6148, 0.6741], ["O", 0.2773, 0.6851, 0.8444], ["Y", 0.1348, 0.6505, 0.6314], ["Y", 0.9202, 0.7378, 0.8097], ["Y", 0.5463, 0.1253, 0.8807], ["Y", 0.6349, 0.9803, 0.935], ["Y", 0.2529, 0.1869, 0.8223], ["O", 0.1621, 0.3415, 0.6109], ["O", 0.5134, 0.5072, 0.9644], ["N", 0.6705, 0.744, 0.8628], ["Tb", 0.231, 0.9513, 0.9492], ["O", 0.0042, 0.0071, 0.6121], ["O", 0.8739, 0.2662, 0.671], ["Tb", 0.2001, 0.4772, 0.8134], ["O", 0.8314, 0.1558, 0.9642], ["Y", 0.1241, 0.9844, 0.8791], ["O", 0.3135, 0.3948, 0.8414], ["O", 0.0732, 0.8475, 0.9169], ["Y", 0.8483, 0.7884, 0.9319], ["O", 0.785, 0.5848, 0.7774], ["O", 0.7973, 0.5756, 0.7186], ["O", 0.6898, 0.8863, 0.7319], ["Y", 0.3564, 0.4742, 0.6387], ["Tb", 0.7212, 0.2601, 0.6386], ["O", 0.524, 0.6286, 0.67], ["O", 0.9048, 0.9949, 0.6709], ["Y", 0.79, 0.7502, 0.7461], ["N", 0.0234, 0.3935, 0.846], ["Tb", 0.1528, 0.3282, 0.8755], ["O", 0.1829, 0.3088, 0.671], ["O", 0.8372, 0.9695, 0.9111], ["O", 0.812, 0.5004, 0.8446], ["Y", 0.1844, 0.9752, 0.7622], ["Y", 0.8514, 0.8222, 0.6401], ["O", 0.7128, 0.183, 0.9127], ["Y", 0.1059, 0.0884, 0.7003], ["Y", 0.7568, 0.0836, 0.7049], ["O", 0.9917, 0.1978, 0.726], ["Tb", 0.9924, 0.1817, 0.6402], ["O", 0.2111, 0.9724, 0.6784], ["O", 0.2894, 0.178, 0.7305], ["N", 0.645, 0.1963, 0.7322], ["O", 0.6905, 0.1167, 0.8498], ["Y", 0.08, 0.4151, 0.6978], ["N", 0.8176, 0.1635, 0.6133], ["O", 0.9526, 0.4765, 0.611], ["Tb", 0.8198, 0.4314, 0.7511], ["O", 0.336, 0.6989, 0.9661], ["Y", 0.0133, 0.1428, 0.9401], ["O", 0.4777, 0.9973, 0.9644], ["O", 0.1647, 0.852, 0.6128], ["Y", 0.5439, 0.0554, 0.7695], ["Y", 0.801, 0.9879, 0.8635], ["O", 0.1284, 0.7714, 0.7895], ["N", 0.1785, 0.3433, 0.9618], ["O", 0.3369, 0.1716, 0.965], ["Y", 0.8158, 0.3984, 0.93], ["O", 0.528, 0.2564, 0.6679], ["Tb", 0.6624, 0.5298, 0.873], ["O", 0.5345, 0.322, 0.897], ["O", 0.5195, 0.4949, 0.6106], ["O", 0.276, 0.5406, 0.723], ["O", 0.1839, 0.2763, 0.7861], ["O", 0.1814, 0.1792, 0.9087], ["Y", 0.2794, 0.8807, 0.8266], ["O", 0.6846, 0.8331, 0.9636], ["Y", 0.6282, 0.4988, 0.6878], ["Y", 0.4895, 0.7296, 0.7083], ["O", 0.0194, 0.5449, 0.7268], ["O", 0.8402, 0.6382, 0.6633], ["O", 0.6747, 0.3491, 0.9655], ["O", 0.9992, 0.5106, 0.9645], ["O", 0.002, 0.4444, 0.7836], ["Y", 0.1929, 0.6488, 0.7579], ["O", 0.4878, 0.9008, 0.898], ["O", 0.3295, 0.0599, 0.8577], ["O", 0.7619, 0.1447, 0.788], ["N", 0.6872, 0.8211, 0.6137], ["Y", 0.4372, 0.0751, 0.7049], ["O", 0.8022, 0.586, 0.9097], ["N", 0.3378, 0.6627, 0.617], ["O", 0.5477, 0.5651, 0.7275], ["Tb", 0.3379, 0.0613, 0.6395], ["Y", 0.9513, 0.1327, 0.7724], ["Y", 0.3957, 0.3556, 0.9296], ["O", 0.0702, 0.7957, 0.8482], ["Tb", 0.5392, 0.8649, 0.6381], ["O", 0.3387, 0.8927, 0.7412], ["Y", 0.8263, 0.3126, 0.8229], ["Tb", 0.2028, 0.5319, 0.9372], ["O", 0.0282, 0.4611, 0.9058], ["Y", 0.0304, 0.5789, 0.8672], ["Tb", 0.4469, 0.6994, 0.8749]]}, "structure_after_r2scan": {"lattice_angstrom": [[9.228, 5.328, 0.0], [-9.228, 5.328, 0.0], [0.0, 0.0, 47.515]], "sites_fractional": [["Si", 0.9915, 0.4916, 0.5774], ["Si", 0.1688, 0.8368, 0.5783], ["Si", 0.9988, 0.0013, 0.5776], ["Si", 0.1653, 0.3347, 0.5769], ["Si", 0.3397, 0.6658, 0.5807], ["Si", 0.3278, 0.1692, 0.5768], ["Si", 0.5037, 0.4985, 0.5769], ["Si", 0.6746, 0.8326, 0.5791], ["Si", 0.5003, 0.0053, 0.5801], ["Si", 0.6606, 0.3283, 0.5684], ["Si", 0.8295, 0.6679, 0.569], ["Si", 0.8326, 0.1634, 0.5787], ["C", 0.1649, 0.6643, 0.5664], ["C", 0.3323, 0.002, 0.5644], ["C", 0.1628, 0.1667, 0.5632], ["C", 0.3359, 0.5001, 0.5643], ["C", 0.5029, 0.8358, 0.5661], ["C", 0.4967, 0.3311, 0.5622], ["C", 0.6636, 0.6648, 0.562], ["C", 0.8342, 0.9995, 0.5636], ["C", 0.6668, 0.1653, 0.5633], ["C", 0.8298, 0.4989, 0.5629], ["C", 0.0006, 0.8333, 0.5641], ["C", 0.9974, 0.3322, 0.5636], ["Si", 0.1678, 0.666, 0.5253], ["Si", 0.3332, 0.9995, 0.5246], ["Si", 0.1651, 0.1665, 0.524], ["Si", 0.3338, 0.5007, 0.5246], ["Si", 0.5004, 0.834, 0.5256], ["Si", 0.4982, 0.3323, 0.5226], ["Si", 0.6652, 0.6669, 0.5227], ["Si", 0.8338, 0.0007, 0.5245], ["Si", 0.6663, 0.165, 0.5233], ["Si", 0.8333, 0.4997, 0.522], ["Si", 0.0005, 0.8343, 0.5233], ["Si", 0.0003, 0.3328, 0.5242], ["C", 0.1667, 0.5, 0.5106], ["C", 0.3333, 0.8333, 0.5106], ["C", 0.1667, 1.0, 0.5106], ["C", 0.3333, 0.3333, 0.5106], ["C", 0.5, 0.6667, 0.5106], ["C", 0.5, 0.1667, 0.5106], ["C", 0.6667, 0.5, 0.5106], ["C", 0.8333, 0.8333, 0.5106], ["C", 0.6667, 1.0, 0.5106], ["C", 0.8333, 0.3333, 0.5106], ["C", 0.0, 0.6667, 0.5106], ["C", 0.0, 0.1667, 0.5106], ["Si", 0.1667, 0.5, 0.4708], ["Si", 0.3333, 0.8333, 0.4708], ["Si", 0.1667, 1.0, 0.4708], ["Si", 0.3333, 0.3333, 0.4708], ["Si", 0.5, 0.6667, 0.4708], ["Si", 0.5, 0.1667, 0.4708], ["Si", 0.6667, 0.5, 0.4708], ["Si", 0.8333, 0.8333, 0.4708], ["Si", 0.6667, 1.0, 0.4708], ["Si", 0.8333, 0.3333, 0.4708], ["Si", 0.0, 0.6667, 0.4708], ["Si", 0.0, 0.1667, 0.4708], ["C", 0.1667, 0.6667, 0.4575], ["C", 0.3333, 0.0, 0.4575], ["C", 0.1667, 0.1667, 0.4575], ["C", 0.3333, 0.5, 0.4575], ["C", 0.5, 0.8333, 0.4575], ["C", 0.5, 0.3333, 0.4575], ["C", 0.6667, 0.6667, 0.4575], ["C", 0.8333, 0.0, 0.4575], ["C", 0.6667, 0.1667, 0.4575], ["C", 0.8333, 0.5, 0.4575], ["C", 0.0, 0.8333, 0.4575], ["C", 0.0, 0.3333, 0.4575], ["Si", 0.1667, 0.6667, 0.4178], ["Si", 0.3333, 0.0, 0.4178], ["Si", 0.1667, 0.1667, 0.4178], ["Si", 0.3333, 0.5, 0.4178], ["Si", 0.5, 0.8333, 0.4178], ["Si", 0.5, 0.3333, 0.4178], ["Si", 0.6667, 0.6667, 0.4178], ["Si", 0.8333, 0.0, 0.4178], ["Si", 0.6667, 0.1667, 0.4178], ["Si", 0.8333, 0.5, 0.4178], ["Si", 0.0, 0.8333, 0.4178], ["Si", 0.0, 0.3333, 0.4178], ["C", 1.0, 0.5, 0.4046], ["C", 0.1667, 0.8333, 0.4046], ["C", 0.0, 0.0, 0.4046], ["C", 0.1667, 0.3333, 0.4046], ["C", 0.3333, 0.6667, 0.4046], ["C", 0.3333, 0.1667, 0.4046], ["C", 0.5, 0.5, 0.4046], ["C", 0.6667, 0.8333, 0.4046], ["C", 0.5, 1.0, 0.4046], ["C", 0.6667, 0.3333, 0.4046], ["C", 0.8333, 0.6667, 0.4046], ["C", 0.8333, 0.1667, 0.4046], ["Si", 1.0, 0.5, 0.3648], ["Si", 0.1667, 0.8333, 0.3648], ["Si", 0.0, 0.0, 0.3648], ["Si", 0.1667, 0.3333, 0.3648], ["Si", 0.3333, 0.6667, 0.3648], ["Si", 0.3333, 0.1667, 0.3648], ["Si", 0.5, 0.5, 0.3648], ["Si", 0.6667, 0.8333, 0.3648], ["Si", 0.5, 1.0, 0.3648], ["Si", 0.6667, 0.3333, 0.3648], ["Si", 0.8333, 0.6667, 0.3648], ["Si", 0.8333, 0.1667, 0.3648], ["C", 0.1667, 0.6667, 0.3515], ["C", 0.3333, 0.0, 0.3515], ["C", 0.1667, 0.1667, 0.3515], ["C", 0.3333, 0.5, 0.3515], ["C", 0.5, 0.8333, 0.3515], ["C", 0.5, 0.3333, 0.3515], ["C", 0.6667, 0.6667, 0.3515], ["C", 0.8333, 0.0, 0.3515], ["C", 0.6667, 0.1667, 0.3515], ["C", 0.8333, 0.5, 0.3515], ["C", 0.0, 0.8333, 0.3515], ["C", 0.0, 0.3333, 0.3515], ["H", 0.1667, 0.6667, 0.329], ["H", 0.3333, 0.0, 0.329], ["H", 0.1667, 0.1667, 0.329], ["H", 0.3333, 0.5, 0.329], ["H", 0.5, 0.8333, 0.329], ["H", 0.5, 0.3333, 0.329], ["H", 0.6667, 0.6667, 0.329], ["H", 0.8333, 0.0, 0.329], ["H", 0.6667, 0.1667, 0.329], ["H", 0.8333, 0.5, 0.329], ["H", 0.0, 0.8333, 0.329], ["H", 0.0, 0.3333, 0.329], ["Si", 0.0004, 0.499, 0.9989], ["Si", 0.1679, 0.8301, 0.009], ["Si", 0.0032, 0.9976, 0.9989], ["Si", 0.1691, 0.3353, 0.9972], ["Si", 0.3397, 0.6725, 0.9991], ["Si", 0.3349, 0.1736, 0.9997], ["Si", 0.5004, 0.4999, 0.9979], ["Si", 0.6715, 0.8355, 0.9973], ["Si", 0.4987, 0.9996, 0.9984], ["Si", 0.6624, 0.3313, 0.9989], ["Si", 0.8315, 0.6629, 0.0076], ["Si", 0.8341, 0.1663, 0.9985], ["C", 0.1676, 0.6639, 0.0138], ["C", 0.3327, 0.0015, 0.0129], ["C", 0.1668, 0.167, 0.0129], ["C", 0.3357, 0.5027, 0.0123], ["C", 0.5054, 0.8366, 0.0125], ["C", 0.5006, 0.3352, 0.0134], ["C", 0.6671, 0.6677, 0.0126], ["C", 0.8363, 0.9997, 0.0122], ["C", 0.6661, 0.166, 0.0123], ["C", 0.8333, 0.4975, 0.0133], ["C", 0.9996, 0.8304, 0.0147], ["C", 0.0003, 0.3336, 0.0123], ["Si", 0.167, 0.6648, 0.0538], ["Si", 0.334, 0.001, 0.0536], ["Si", 0.1664, 0.1681, 0.0522], ["Si", 0.3337, 0.4998, 0.0518], ["Si", 0.5024, 0.8345, 0.0521], ["Si", 0.4992, 0.3336, 0.0525], ["Si", 0.6655, 0.6666, 0.0531], ["Si", 0.8338, 0.0009, 0.052], ["Si", 0.6666, 0.1659, 0.052], ["Si", 0.8327, 0.4982, 0.0535], ["Si", 0.9996, 0.8335, 0.0549], ["Si", 0.0001, 0.3328, 0.0519], ["C", 0.1667, 0.5, 0.0661], ["C", 0.3333, 0.8333, 0.0661], ["C", 0.1667, 1.0, 0.0661], ["C", 0.3333, 0.3333, 0.0661], ["C", 0.5, 0.6667, 0.0661], ["C", 0.5, 0.1667, 0.0661], ["C", 0.6667, 0.5, 0.0661], ["C", 0.8333, 0.8333, 0.0661], ["C", 0.6667, 1.0, 0.0661], ["C", 0.8333, 0.3333, 0.0661], ["C", 0.0, 0.6667, 0.0661], ["C", 0.0, 0.1667, 0.0661], ["Si", 0.1667, 0.5, 0.106], ["Si", 0.3333, 0.8333, 0.106], ["Si", 0.1667, 1.0, 0.106], ["Si", 0.3333, 0.3333, 0.106], ["Si", 0.5, 0.6667, 0.106], ["Si", 0.5, 0.1667, 0.106], ["Si", 0.6667, 0.5, 0.106], ["Si", 0.8333, 0.8333, 0.106], ["Si", 0.6667, 1.0, 0.106], ["Si", 0.8333, 0.3333, 0.106], ["Si", 0.0, 0.6667, 0.106], ["Si", 0.0, 0.1667, 0.106], ["C", 0.1667, 0.6667, 0.1193], ["C", 0.3333, 0.0, 0.1193], ["C", 0.1667, 0.1667, 0.1193], ["C", 0.3333, 0.5, 0.1193], ["C", 0.5, 0.8333, 0.1193], ["C", 0.5, 0.3333, 0.1193], ["C", 0.6667, 0.6667, 0.1193], ["C", 0.8333, 0.0, 0.1193], ["C", 0.6667, 0.1667, 0.1193], ["C", 0.8333, 0.5, 0.1193], ["C", 0.0, 0.8333, 0.1193], ["C", 0.0, 0.3333, 0.1193], ["Si", 0.1667, 0.6667, 0.159], ["Si", 0.3333, 0.0, 0.159], ["Si", 0.1667, 0.1667, 0.159], ["Si", 0.3333, 0.5, 0.159], ["Si", 0.5, 0.8333, 0.159], ["Si", 0.5, 0.3333, 0.159], ["Si", 0.6667, 0.6667, 0.159], ["Si", 0.8333, 0.0, 0.159], ["Si", 0.6667, 0.1667, 0.159], ["Si", 0.8333, 0.5, 0.159], ["Si", 0.0, 0.8333, 0.159], ["Si", 0.0, 0.3333, 0.159], ["C", 1.0, 0.5, 0.1721], ["C", 0.1667, 0.8333, 0.1721], ["C", 0.0, 0.0, 0.1721], ["C", 0.1667, 0.3333, 0.1721], ["C", 0.3333, 0.6667, 0.1721], ["C", 0.3333, 0.1667, 0.1721], ["C", 0.5, 0.5, 0.1721], ["C", 0.6667, 0.8333, 0.1721], ["C", 0.5, 1.0, 0.1721], ["C", 0.6667, 0.3333, 0.1721], ["C", 0.8333, 0.6667, 0.1721], ["C", 0.8333, 0.1667, 0.1721], ["Si", 1.0, 0.5, 0.212], ["Si", 0.1667, 0.8333, 0.212], ["Si", 0.0, 0.0, 0.212], ["Si", 0.1667, 0.3333, 0.212], ["Si", 0.3333, 0.6667, 0.212], ["Si", 0.3333, 0.1667, 0.212], ["Si", 0.5, 0.5, 0.212], ["Si", 0.6667, 0.8333, 0.212], ["Si", 0.5, 1.0, 0.212], ["Si", 0.6667, 0.3333, 0.212], ["Si", 0.8333, 0.6667, 0.212], ["Si", 0.8333, 0.1667, 0.212], ["C", 0.1667, 0.6667, 0.2252], ["C", 0.3333, 0.0, 0.2252], ["C", 0.1667, 0.1667, 0.2252], ["C", 0.3333, 0.5, 0.2252], ["C", 0.5, 0.8333, 0.2252], ["C", 0.5, 0.3333, 0.2252], ["C", 0.6667, 0.6667, 0.2252], ["C", 0.8333, 0.0, 0.2252], ["C", 0.6667, 0.1667, 0.2252], ["C", 0.8333, 0.5, 0.2252], ["C", 0.0, 0.8333, 0.2252], ["C", 0.0, 0.3333, 0.2252], ["H", 0.1667, 0.6667, 0.2478], ["H", 0.3333, 0.0, 0.2478], ["H", 0.1667, 0.1667, 0.2478], ["H", 0.3333, 0.5, 0.2478], ["H", 0.5, 0.8333, 0.2478], ["H", 0.5, 0.3333, 0.2478], ["H", 0.6667, 0.6667, 0.2478], ["H", 0.8333, 0.0, 0.2478], ["H", 0.6667, 0.1667, 0.2478], ["H", 0.8333, 0.5, 0.2478], ["H", 0.0, 0.8333, 0.2478], ["H", 0.0, 0.3333, 0.2478], ["N", 0.3424, 0.4809, 0.9036], ["Y", 0.0169, 0.6681, 0.697], ["N", 0.3859, 0.0363, 0.793], ["N", 0.0107, 0.9642, 0.9642], ["O", 0.3274, 0.1952, 0.61], ["N", 0.9735, 0.8872, 0.7802], ["O", 0.3578, 0.5574, 0.7769], ["Tb", 0.3595, 0.3854, 0.7491], ["N", 0.5109, 0.0314, 0.6154], ["N", 0.0579, 0.0541, 0.8512], ["N", 0.5523, 0.9183, 0.6831], ["O", 0.0218, 0.8413, 0.7226], ["O", 0.1406, 0.5778, 0.6731], ["O", 0.2994, 0.6483, 0.8428], ["Y", 0.1435, 0.6492, 0.6326], ["Y", 0.9437, 0.6989, 0.8073], ["Y", 0.5479, 0.1054, 0.8787], ["Y", 0.6303, 0.981, 0.9356], ["Y", 0.2647, 0.1406, 0.8204], ["O", 0.1631, 0.3388, 0.6111], ["O", 0.5131, 0.5077, 0.9644], ["N", 0.6934, 0.729, 0.8754], ["Tb", 0.1982, 0.9672, 0.9435], ["O", 0.0048, 0.993, 0.6118], ["O", 0.8861, 0.2455, 0.6717], ["Tb", 0.2202, 0.4392, 0.8133], ["O", 0.8317, 0.1575, 0.964], ["Y", 0.1229, 0.9283, 0.8758], ["O", 0.3362, 0.3513, 0.8394], ["O", 0.0281, 0.8143, 0.9151], ["Y", 0.8051, 0.7631, 0.924], ["O", 0.7968, 0.5491, 0.7764], ["O", 0.8076, 0.5388, 0.7177], ["O", 0.7046, 0.8572, 0.7324], ["Y", 0.3613, 0.4661, 0.6389], ["Tb", 0.7559, 0.2774, 0.6411], ["O", 0.5356, 0.6021, 0.6701], ["O", 0.9116, 0.9722, 0.6709], ["Y", 0.8037, 0.7176, 0.7458], ["N", 0.0404, 0.343, 0.8469], ["Tb", 0.1858, 0.2855, 0.8742], ["O", 0.1959, 0.2824, 0.6696], ["O", 0.8348, 0.9854, 0.9106], ["O", 0.8242, 0.459, 0.846], ["Y", 0.2029, 0.9392, 0.7607], ["Y", 0.8543, 0.8022, 0.6407], ["O", 0.6996, 0.1798, 0.9129], ["Y", 0.1177, 0.0545, 0.6997], ["Y", 0.7717, 0.0522, 0.7048], ["O", 0.008, 0.1661, 0.7254], ["Tb", 1.0, 0.1628, 0.6398], ["O", 0.2251, 0.9443, 0.6767], ["O", 0.3016, 0.1416, 0.7292], ["N", 0.6585, 0.159, 0.7318], ["O", 0.6962, 0.0834, 0.8496], ["Y", 0.0945, 0.3827, 0.6981], ["N", 0.8253, 0.1625, 0.6136], ["O", 0.9532, 0.4803, 0.6112], ["Tb", 0.8303, 0.3938, 0.751], ["O", 0.3332, 0.6933, 0.966], ["Y", 0.0083, 0.1376, 0.9393], ["O", 0.479, 0.9974, 0.9648], ["O", 0.1662, 0.8464, 0.6128], ["Y", 0.5626, 0.0155, 0.7685], ["Y", 0.8179, 0.9743, 0.8647], ["O", 0.1488, 0.738, 0.7879], ["N", 0.1714, 0.3336, 0.9618], ["O", 0.3408, 0.1731, 0.9658], ["Y", 0.8201, 0.391, 0.9322], ["O", 0.5471, 0.2449, 0.6673], ["Tb", 0.6642, 0.4957, 0.8724], ["O", 0.5096, 0.2902, 0.8918], ["O", 0.5241, 0.4895, 0.61], ["O", 0.2903, 0.5079, 0.7225], ["O", 0.1968, 0.2393, 0.7852], ["O", 0.1949, 0.127, 0.9136], ["Y", 0.2998, 0.8434, 0.8251], ["O", 0.6791, 0.8323, 0.9631], ["Y", 0.6364, 0.4743, 0.6876], ["Y", 0.5018, 0.7037, 0.7088], ["O", 0.0315, 0.5104, 0.7267], ["O", 0.8523, 0.6125, 0.6615], ["O", 0.6667, 0.3433, 0.9656], ["O", 0.0024, 0.5116, 0.9651], ["O", 0.018, 0.4156, 0.7843], ["Y", 0.2058, 0.6103, 0.7579], ["O", 0.4837, 0.8835, 0.8982], ["O", 0.3331, 0.0185, 0.8547], ["O", 0.7801, 0.1092, 0.7879], ["N", 0.6969, 0.8109, 0.6133], ["Y", 0.4515, 0.0403, 0.7052], ["O", 0.7551, 0.542, 0.9139], ["N", 0.3432, 0.6594, 0.6169], ["O", 0.5635, 0.539, 0.7273], ["Tb", 0.3572, 0.0685, 0.6401], ["Y", 0.967, 0.0958, 0.7718], ["Y", 0.4177, 0.3473, 0.9307], ["O", 0.0855, 0.7502, 0.8462], ["Tb", 0.5504, 0.8641, 0.6372], ["O", 0.3549, 0.8549, 0.7393], ["Y", 0.8426, 0.2751, 0.823], ["Tb", 0.2078, 0.5225, 0.937], ["O", 0.0256, 0.4609, 0.9077], ["Y", 0.0486, 0.5363, 0.8656], ["Tb", 0.4589, 0.6831, 0.8781]]}, "definitions": "The barrier for holes is the channel's valence edge less the insulator's, and that for electrons is the insulator's conduction edge less the channel's. By our own rule, the glass's valence edge passes over one filled level for every 20 anions, which in oxides usually puts it 0.2 to 0.7 eV under the highest, and with nitrogen can put it further. Its conduction edge passes over up to as many empty levels that are spread over fewer than ten atoms.", "run_times": ["r²SCAN and HSE06 on the channel's crystal in our DFT code (8 atoms): 8 s on 16 vCPUs (Intel Xeon).", "melt, quench and vibrations of the glass with PET-MAD, 6 runs (97 atoms): 1,461 to 2,241 s each on 4 vCPUs (AMD EPYC).", "r²SCAN relaxation of the glass in our DFT code, 6 runs (97 atoms): 212 to 545 s each on 16 vCPUs (Intel Xeon).", "levels of the glass in our DFT code, once with HSE06 and twice with dielectric-dependent PBE0, 6 runs (97 atoms): 328 to 853 s each on 16 vCPUs (Intel Xeon).", "melt and quench of the insulator on the channel with PET-MAD, 10 runs (273 atoms): 645 to 2,312 s each on 16 vCPUs (AMD EPYC, Intel Xeon).", "r²SCAN relaxation of the stack in our DFT code, 10 runs (369 atoms): 229 to 642 s each on 16 vCPUs (Intel Xeon)."]}